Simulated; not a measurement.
{"formula": "SrRhSn2", "space_group": "Cmcm", "property": "plasma frequency and Fermi velocity", "method": {"name": "r²SCAN", "program": "The DFT code and BoltzTraP2 26.3.1", "known_error": "In our tests on 28 metals, its plasma frequencies missed the measured ones by 13% in the median and were mostly too high, most of all in the magnets Fe and FeSn, at 1.7 and 2.6 times the measured."}, "notes": ["BoltzTraP2 interpolated the bands from 1224 irreducible k-points. The sums over the Fermi surface are at 300 K, without spin–orbit coupling. The plasma frequency is Drude's, unscreened. All electrons are taken to have one mean free path λ, which isn't calculated. Correlations that make electrons heavier are left out."], "values": {"plasma_frequency_eV": 4.31, "rms_fermi_velocity_1e5_m_per_s": 6.42, "resistivity_times_mean_free_path_1e-16_ohm_m2": 17.7, "lowest_plasma_frequency_eV": 3.5, "highest_plasma_frequency_eV": 4.86, "resistivity_times_mean_free_path_along_best_axis_1e-16_ohm_m2": 14.7, "resistivity_times_mean_free_path_along_worst_axis_1e-16_ohm_m2": 24.4}, "structure": {"cell": {"a": 4.385, "b": 11.728, "c": 7.618}, "sites": [["Sr", "4c", 0, 0.058, 0.25], ["Rh", "4c", 0, 0.7856, 0.25], ["Sn", "8f", 0, 0.3422, 0.0507]], "relaxed_in": "r²SCAN", "starting_structure": "a calculated one from the Alexandria database"}, "ground_state": {"method": "r²SCAN", "program": "dft", "energy_above_hull_meV_per_atom": 0, "magnetic_order": "none"}, "notes_on_the_results": {"notes": ["The plasma frequency is 4.86 eV along a, 4.46 along c and 3.50 along b, with a root mean square of 4.31. On their own k-mesh, these sums have 0.42 states per eV and atom at the Fermi level.", "The resistivity times λ is 14.7 × 10⁻¹⁶ Ω m² along a, 16.5 along c and 24.4 along b, with a harmonic mean of 17.7."]}, "run_times": {"this_property": ["r²SCAN single point with band energies (8 atoms, 240 k-points, bands at 83 k-points): 24 s on 4 vCPUs (AMD EPYC).", "r²SCAN single point with band energies, 6 runs (8 atoms, 240 k-points): from 10 s (bands at 192 k-points) to 33 s (bands at 1,224 k-points) on 16 vCPUs (AMD EPYC), summing to 1.9 min.", "BoltzTraP2, band interpolation and Boltzmann transport, 4 runs (8 atoms, 5 bands): from 5 s (490 irreducible k-points) to 13 s (1,224 irreducible k-points) on 4 vCPUs (AMD EPYC), summing to 31 s.", "Together these used 34 vCPU-minutes."]}}